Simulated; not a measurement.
{"formula": "ZnIn5", "space_group": "C2/m", "property": "electric field gradients and quadrupole couplings", "method": {"name": "r²SCAN", "program": "dft", "known_error": "In our tests on 74 crystals, 83 quadrupole couplings of various elements lay typically 10% from the measured ones, and within 25% four times in five, though small ones can be far off."}, "notes": ["The gradients are for atoms at rest. Vzz is the tensor's principal value of largest size. A coupling is the size of eQVzz/h, for the isotope's tabulated quadrupole moment Q (Stone, IAEA, INDC(NDS)-0833, 2021). A site's number counts its element's sites in the structure's order.", "Spin–orbit coupling is left out, which can move the gradients at and beside In. In our tests it moved some heavy elements' by next to nothing, and Bi's in Bi₂Se₃ by over half."], "caution": "Some of these results are doubtful; see the notes after them.", "structure": {"cell": {"a": 13.317, "b": 3.23, "c": 7.043, "beta": 104.21}, "sites": [["Zn", "2a", 0, 0, 0], ["In", "2c", 0, 0, 0.5], ["In", "4i", 0.3322, 0, 0.6818], ["In", "4i", 0.3485, 0, 0.1468]], "relaxed_in": "r²SCAN", "starting_structure": "a calculated one from the Alexandria database"}, "values": {"sites": {"Zn": {"Vzz_1e21_V_per_m2": -1.82, "asymmetry": 0.97, "isotope": "67Zn", "quadrupole_coupling_size_MHz": 5.38, "highest_NQR_line_MHz": 1.43}, "In1": {"Vzz_1e21_V_per_m2": 2.01, "asymmetry": 0.91, "Vzz_axis": "at 64° to its shortest bond (to In)", "isotope": "115In", "quadrupole_coupling_size_MHz": 37.6, "highest_NQR_line_MHz": 5.82}, "In2": {"Vzz_1e21_V_per_m2": -2.15, "asymmetry": 0.1, "Vzz_axis": "along b (towards a neighbouring In)", "isotope": "115In", "quadrupole_coupling_size_MHz": 40.2, "highest_NQR_line_MHz": 6.7}, "In3": {"Vzz_1e21_V_per_m2": 2.28, "asymmetry": 0.55, "Vzz_axis": "at 89° to its shortest bond (to Zn)", "isotope": "115In", "quadrupole_coupling_size_MHz": 42.7, "highest_NQR_line_MHz": 6.93}}}, "ground_state": {"method": "r²SCAN", "program": "dft", "energy_above_hull_meV_per_atom": 67, "magnetic_order": "none"}, "notes_on_the_results": {"notes": ["At In1, a coarser mesh of k-points changes the gradient by 8%.", "At In2, a coarser mesh of k-points changes the gradient by 8%.", "At In3, a coarser mesh of k-points changes the gradient by 6%.", "By Löwdin's projections, In1's p orbital along the axis of Vzz holds 0.63 electrons, and the two across it 0.59 each on average; In2's p orbital along the axis of Vzz holds 0.62 electrons, and the two across it 0.60 each on average; In3's p orbital along the axis of Vzz holds 0.57 electrons, and the two across it 0.67 each on average. These counts move charge from anions to cations, so they compare only between sites with like neighbours, and to about 0.03 electron. In our tests an imbalance of under 0.2 electron followed the gradient poorly.", "At Zn, a coarser mesh of k-points may change the gradient by up to a quarter, or by 0.04 × 10²¹ V/m² where it is small.", "Where the asymmetry is near 1, Vzz's sign and axis say little."]}, "run_times": {"this_property": ["r²SCAN single point with electric field gradients, 2 runs (6 atoms): 21 s (1,280 k-points) and 31 s (3,000 k-points) on 16 vCPUs.", "r²SCAN single point (6 atoms, 648 k-points): 36 s on 4 vCPUs (AMD EPYC).", "Together these used 16 vCPU-minutes."]}}